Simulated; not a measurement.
{"formula": "CuPuF6", "space_group": "P-1", "property": "band gap", "method": {"name": "HSE06, without phonons or spin–orbit coupling", "program": "dft", "known_error": "We have no test on such magnets, and in our tests on four magnetic dioxides of actinides HSE06 missed the measured gap by 0.3 eV on average."}, "notes": ["The least direct gap is taken within one spin.", "Excitations within a partly filled d shell can absorb light far below this gap.", "Spin–orbit coupling, which is left out, splits a partly filled f shell, and may change this gap markedly.", "Coordinates of k are in the reciprocal axes of the conventional cell.", "The remaining notes are on the crystal's structure and ground state.", "A partly filled 5f shell has several states in r²SCAN, and a calculation can end in one that is up to 0.1 eV per atom above the lowest, with another gap and another ranking of the magnetic orders. An order of the 5f electrons can distort a crystal far more here than it really does: in our tests it strained a cubic one by 3.5%.", "r²SCAN puts the filled 5f levels of plutonium too high and the empty ones too low, so the real gap may be much wider than r²SCAN's, as it was by 1.5 to 2 eV in our tests of three dioxides.", "r²SCAN can choose the wrong magnetic order, or give one to a crystal that really has none."], "caution": "The crystal's structure or ground state is in some doubt; see the notes after the results.", "structure": {"cell": {"a": 5.089, "b": 5.166, "c": 5.734, "alpha": 89.74, "beta": 65.31, "gamma": 62.4}, "sites": [["Cu", "1a", 0, 0, 0], ["Pu", "1g", 0, 0.5, 0.5], ["F", "2i", 0.1313, 0.1027, 0.2377], ["F", "2i", 0.14, 0.2333, 0.7712], ["F", "2i", 0.4968, 0.3995, 0.2544]], "relaxed_in": "r²SCAN", "starting_structure": "a calculated one from the Open Quantum Materials Database"}, "values": {"band_gap_eV": 3.44, "gap_type": "indirect", "valence_top_at": "zone-boundary point k = (0.5, 0, 0.5)", "conduction_bottom_at": "zone-boundary point k = (0, 0.5, 0)", "least_direct_gap_eV": 3.49, "least_direct_gap_at": "zone-boundary point k = (0, 0.5, 0)", "band_gap_with_spin_orbit_eV": null}, "ground_state": {"method": "r²SCAN", "program": "dft", "energy_above_hull_meV_per_atom": 68, "band_gap_eV": 0.8, "band_gap_with_spin_orbit_eV": 0.86, "magnetic_order": "ferrimagnetic", "kind_of_order_is_decided_in_this_method": false}, "notes_on_the_results": {"notes": ["Both edges belong to the majority spin.", "HSE06 with spin–orbit coupling isn't set up here for magnets. The change that the coupling makes in r²SCAN would leave a gap of 3.49 eV, but what it does to this partly filled shell there needn't hold in HSE06.", "The remaining notes are on the crystal's structure and ground state.", "The crystal's relaxation began in space group R-3 with 8 atoms in the primitive cell, and didn't keep that symmetry.", "The ground state's moments on plutonium are the spins alone, without the orbital moments that spin–orbit coupling brings. The real moments on plutonium, and their order, may be quite different, or they may vanish.", "The magnetic order is undecided, since the states that were compared may fill their orbitals differently.", "Against the structure on which the magnetic orders were first compared, the lowest one's relaxation strains the crystal by up to 5.1% and shifts atoms by up to 0.12 Å."]}, "run_times": {"this_property": ["HSE06 single point with band energies, 2 runs (8 atoms, 60 k-points, bands at 6 k-points, spin-polarised): 3.0 to 3.5 min each on 16 vCPUs (Intel Xeon).", "PBEsol+U single point, 2 runs (8 atoms, 3×3×3 k-mesh, spin-polarised): 6 to 10 s each on 4 vCPUs.", "PBEsol+U search for the lowest filling of the orbitals (8 atoms, 3×3×3 k-mesh, spin-polarised, light settings): 35 s on 4 vCPUs (Intel Xeon).", "Together these used 1.8 vCPU-hours."]}}